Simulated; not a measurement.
{"property": "hyperfine couplings of a paramagnetic defect, as ESR and ENDOR would see them", "host": "4H-SiC", "formula": "SiC", "defect": "Ca on a site of Si", "symbol": "Ca_Si", "charge": 0, "spin_S": "1", "lies_on": "the quasi-cubic site of Si", "method": "Every coupling is calculated by DFT, and not measured, in the plane-wave PAW program VASP 6.6.1 (a patched build), with the tensors as in Szász, Hornos, Marsman and Gali (Phys. Rev. B 88, 075202). Each is under its method's name: the screened hybrid HSE06; DD-PBE0, an unscreened hybrid with a share of 1/ε∞ = 0.151 of exact exchange (with ε∞ from r²SCAN in our DFT code); the meta-GGA r²SCAN; or the GGA PBEsol. With less exact exchange a trapped carrier tends to spread further. The cell has 160 sites, on r²SCAN's lattice from our DFT code, with the Γ point alone, a cutoff of 400 eV and the PAW files C, Ca_sv_GW and Si_GW. The starting structure and the spin came from an earlier search over sites, shapes and spins, in r²SCAN and HSE06 in our DFT code. HSE06 relaxed it at that spin, aiming at forces under 0.05 eV/Å. Each method was then made self-consistent at that one structure and spin, from HSE06's orbitals. To show the one k-point's error, which is probably smaller in the hybrids, PBEsol was also run on a 2×2×2 Monkhorst–Pack mesh. The contact term includes VASP's perturbative term for the core's polarisation at C, which VASP finds with a GGA's potential in every method. It leaves out the frozen core's polarisation at Ca and Si. The calculation is scalar-relativistic, with no spin–orbit coupling, and so has no g shift and no orbital term. It has no vibrations either. Nuclear spins, moments and abundances are from EasySpin's table, after Stone (IAEA INDC(NDS)-0658 and 0650).", "lab_check": "For nuclei other than transition-metal guests' own, the method passed its check against 73 measured couplings of 45 centres: HSE06's median error in a coupling's size was 7%, with 65 within 30%. DD-PBE0's was 7%, r²SCAN's 10% and PBEsol's 19%. HSE06's median error in 16 measured quadrupole couplings' sizes was 8%, and 58 of 71 centres had the point group of their source's model. Signs weren't checked, and many of the measured values were read from abstracts or from others' tables. Another 8 measured centres have no finished calculation.", "known_error": "In tests in HSE06 on a few centres, the largest coupling of the atom with the most spin changed by up to 7% in a cell twice as large (5 centres, in SiC, AlN, Si₃N₄ and HfO₂), by up to 3% with a higher cutoff and finer grids (9 centres), and by under 1% when relaxed further (10). In the first two of those tests, weaker couplings changed by up to 11% and 6%. All of those were at the Γ point. For five more centres in smaller cells of InGaZnO₄, In₂O₃ and ZnO, three of them at a mean-value point, the higher cutoff and finer grids changed none by over 4%. In narrower gaps the spin reaches further, and the errors are larger: for Se⁺ in Si, in PBEsol, 512 sites on a mesh changed the nearest Si's coupling by about 20%, and a weaker one by over a factor of two. Each PAW file was tested on a few small radicals or free ions, against all-electron X2C in PySCF in the same functional, with the coupling's operator by our own code. Each isotope below has VASP's error in a for the worst test with s-like spin, and for the worst with pure p or d spin, whose a comes from polarisation alone, where there was such a test. Those errors are percentages of the all-electron HSE06 value, and a positive one lies on the side away from zero. With p or d spin, much of r²SCAN's and PBEsol's difference from HSE06 in a is this error in the core's treatment, so b and the atoms' spins compare the functionals more fairly. The field gradients weren't tested in that way. Quadrupole couplings of B, Zn, Ga, Ge and In may be somewhat off. Searching 47 defects again, with three times the random moves, found a state that was over 0.1 eV lower at 5 of their 154 stable charges (3%), all in oxides.", "definitions": "Couplings are for H = S·A·I, with the state's whole spin S, and include the sign of the isotope's magnetic moment. The isotropic part a is the contact term. The axial part b is half of the dipolar principal value of largest size, so an axial tensor has a + 2b along its axis and a − b across it. At g = 2, 28.0 MHz splits a line by 1 mT. Vzz is the electric field gradient's principal value of largest size, and η is |Vxx − Vyy|/|Vzz|. In the methods other than HSE06, b and Vzz are from the principal values whose axes lie nearest to HSE06's. An atom's spin is the net spin, in electrons, of all the space that is nearer to it than to any other atom, so a vacancy's is shared among its neighbours. The parts by angular momentum are those within its PAW sphere, which misses much of a diffuse orbital and can take in some of a neighbour's. Places are in Å from the defect's middle. They and the axes are in the Cartesian frame of the primitive cell below. A small v is a vacancy.", "notes": ["Another state, with Sz = 0, was relaxed too, and in HSE06 lies 0.02 eV above this one. That one has opposed spins, and so is a mixture of spin states, whose own energies usually lie further apart."], "structure_in_HSE06": {"in_words": "One Ca lies on a 4-fold site of Si, with 5 C at 2.23 to 2.89 Å.", "atoms_as_element_x_y_z_spin": ["Ca 0.00 0.00 0.00 0.14", "C 0.00 -2.16 -0.55 0.15", "C -1.91 1.03 -0.58 0.60", "C 1.92 1.03 -0.58 0.60", "C 0.00 -0.07 2.29 0.01"]}, "spin_on_all_atoms_by_element": {"HSE06": {"C": 1.81, "Ca": 0.14, "Si": 0.06}, "DD-PBE0": {"C": 1.79, "Ca": 0.14, "Si": 0.07}, "r²SCAN": {"C": 1.81, "Ca": 0.14, "Si": 0.04}, "PBEsol": {"C": 1.73, "Ca": 0.14, "Si": 0.13}, "PBEsol on the mesh": {"C": 1.73, "Ca": 0.14, "Si": 0.13}}, "isotopes": {"⁴³Ca": {"I": "7/2", "γ/2π_MHz/T": -2.869, "Q_barn": -0.0408, "natural_abundance_percent": 0.135, "tests_on_radicals": {"with s-like spin": {"all_electron_a_in_HSE06_MHz": -299, "VASP's_error_percent": {"HSE06": 2, "r²SCAN": 3, "PBEsol": 3}}, "VASP's_error_in_b_in_HSE06_percent": -3}}, "¹³C": {"I": "1/2", "γ/2π_MHz/T": 10.708, "natural_abundance_percent": 1.07, "tests_on_radicals": {"with s-like spin": {"all_electron_a_in_HSE06_MHz": 288, "VASP's_error_percent": {"HSE06": 1, "r²SCAN": 9, "PBEsol": 5}}, "with pure p spin": {"all_electron_a_in_HSE06_MHz": 83.2, "VASP's_error_percent": {"HSE06": 5, "r²SCAN": 40, "PBEsol": 19}}, "VASP's_error_in_b_in_HSE06_percent": 3}}, "²⁹Si": {"I": "1/2", "γ/2π_MHz/T": -8.465, "natural_abundance_percent": 4.6832, "tests_on_radicals": {"with s-like spin": {"all_electron_a_in_HSE06_MHz": -416, "VASP's_error_percent": {"HSE06": 1, "r²SCAN": -5, "PBEsol": 2}}, "with pure p spin": {"all_electron_a_in_HSE06_MHz": -145, "VASP's_error_percent": {"HSE06": 3, "r²SCAN": -15, "PBEsol": 8}}, "VASP's_error_in_b_in_HSE06_percent": -1}}}, "about_the_shells": "No symmetry was imposed on the runs. The approximate point group has those of the crystal's operations that keep the nearby atoms within 0.07 Å (0.2 Å in a flexible network, if its bonds match), and the main spins and their couplings within 15%, in HSE06 or on a mesh if one was run. Spins and tensors are averaged over it, since the supercell and its k-point often have less symmetry than the defect. Where they split like nuclei by more than that, the group found is too low. A shell is the nuclei of one element that lie about as far from the defect's middle and whose principal values match within about 5% of the largest, by symmetry or by chance. Its values are their mean, and its place, neighbours and axis are those of one of them. Only the defect's own atoms, those with the most spin and the most strongly coupled are given, and none that lies nearly as close to the defect's image in the next cell. The values are for one frozen structure, whose spin can be gathered on fewer atoms than ESR finds. A real centre that hops or tunnels between like distortions shows their average, and one on another of the host's sites may differ.", "approximate_point_group": "Cs", "shells": [{"nucleus": "⁴³Ca", "count": 1, "role": "the defect's own", "caution": "Some of these results are doubtful; see the notes after them.", "place_Å": "0.00 0.00 0.00", "from_the_nearest_atom_with_the_most_spin_Å": 2.24, "neighbours": "5 C at 2.23 to 2.89 Å", "spin_on_each_atom": {"HSE06": 0.138, "DD-PBE0": 0.139, "r²SCAN": 0.143, "PBEsol": 0.14, "PBEsol on the mesh": 0.14}, "spin_in_its_sphere_in_HSE06": {"s": 0.004, "p": 0.028, "d": 0.104}, "isotropic_a_MHz": {"HSE06": -8.91, "DD-PBE0": -3.52, "r²SCAN": -11.1, "PBEsol": 0.58, "PBEsol on the mesh": -1.68}, "axial_b_MHz": {"HSE06": 4.22, "DD-PBE0": 4.2, "r²SCAN": 4.12, "PBEsol": 3.89, "PBEsol on the mesh": 3.71}, "principal_values_in_HSE06_MHz": [-15.0, -11.2, -0.47], "axis_of_b_in_HSE06": "0.00 0.26 0.97", "quadrupole_coupling_eQVzz/h_MHz": {"HSE06": 3.17, "DD-PBE0": 3.07, "r²SCAN": 2.96, "PBEsol": 2.63, "PBEsol on the mesh": 2.43}, "η_in_HSE06": 0.41, "notes_on_the_results": {"caution": ["Between the one k-point and the mesh, PBEsol differs by over a third in this shell's largest hyperfine coupling, so every method is rough there."]}}, {"nucleus": "¹³C", "count": 2, "role": "the one with the most spin in HSE06", "place_Å": "-1.91 1.03 -0.58", "neighbours": "3 Si at 1.84 to 1.86 Å and 1 Ca at 2.24 Å", "spin_on_each_atom": {"HSE06": 0.603, "DD-PBE0": 0.555, "r²SCAN": 0.576, "PBEsol": 0.459, "PBEsol on the mesh": 0.465}, "spin_in_its_sphere_in_HSE06": {"s": 0.019, "p": 0.321}, "isotropic_a_MHz": {"HSE06": 30.9, "DD-PBE0": 25.9, "r²SCAN": 50.1, "PBEsol": 19.8, "PBEsol on the mesh": 19.5}, "core's_part_of_a_in_HSE06_MHz": -32.9, "axial_b_MHz": {"HSE06": 28.5, "DD-PBE0": 26.5, "r²SCAN": 28.3, "PBEsol": 21.6, "PBEsol on the mesh": 21.8}, "principal_values_in_HSE06_MHz": [87.9, 2.39, 2.26], "axis_of_b_in_HSE06": "0.82 -0.49 0.30"}, {"nucleus": "¹³C", "count": 1, "place_Å": "0.00 -2.16 -0.55", "from_the_nearest_atom_with_the_most_spin_Å": 3.72, "neighbours": "3 Si at 1.81 to 1.82 Å and 1 Ca at 2.23 Å", "spin_on_each_atom": {"HSE06": 0.155, "DD-PBE0": 0.195, "r²SCAN": 0.18, "PBEsol": 0.232, "PBEsol on the mesh": 0.217}, "spin_in_its_sphere_in_HSE06": {"s": 0.005, "p": 0.087}, "isotropic_a_MHz": {"HSE06": 7.26, "DD-PBE0": 7.44, "r²SCAN": 11.4, "PBEsol": 7.35, "PBEsol on the mesh": 7.07}, "core's_part_of_a_in_HSE06_MHz": -8.98, "axial_b_MHz": {"HSE06": 7.83, "DD-PBE0": 9.74, "r²SCAN": 9.1, "PBEsol": 11.1, "PBEsol on the mesh": 10.3}, "principal_values_in_HSE06_MHz": [22.9, -0.67, -0.48], "axis_of_b_in_HSE06": "0.00 0.95 0.31"}, {"nucleus": "¹³C", "count": 2, "place_Å": "-3.10 3.51 -0.45", "from_the_nearest_atom_with_the_most_spin_Å": 2.76, "neighbours": "4 Si at 1.87 to 1.90 Å", "spin_on_each_atom": {"HSE06": 0.06, "DD-PBE0": 0.061, "r²SCAN": 0.06, "PBEsol": 0.063, "PBEsol on the mesh": 0.059}, "spin_in_its_sphere_in_HSE06": {"s": 0.004, "p": 0.036}, "isotropic_a_MHz": {"HSE06": 8.4, "DD-PBE0": 7.41, "r²SCAN": 10.0, "PBEsol": 6.11, "PBEsol on the mesh": 6.59}, "core's_part_of_a_in_HSE06_MHz": -3.65, "axial_b_MHz": {"HSE06": 3.49, "DD-PBE0": 3.53, "r²SCAN": 3.57, "PBEsol": 3.52, "PBEsol on the mesh": 3.24}, "principal_values_in_HSE06_MHz": [15.4, 4.96, 4.86], "axis_of_b_in_HSE06": "-0.58 0.82 -0.02"}, {"nucleus": "²⁹Si", "count": 4, "place_Å": "-1.61 0.85 -2.41", "from_the_nearest_atom_with_the_most_spin_Å": 1.86, "neighbours": "4 C at 1.86 to 1.91 Å", "spin_on_each_atom": {"HSE06": 0.003, "DD-PBE0": 0.005, "r²SCAN": 0.001, "PBEsol": 0.008, "PBEsol on the mesh": 0.009}, "spin_in_its_sphere_in_HSE06": {"s": -0.003, "p": -0.009, "d": 0.01}, "isotropic_a_MHz": {"HSE06": 14.2, "DD-PBE0": 12.2, "r²SCAN": 13.1, "PBEsol": 8.5, "PBEsol on the mesh": 8.76}, "axial_b_MHz": {"HSE06": 0.26, "DD-PBE0": 0.23, "r²SCAN": 0.3, "PBEsol": 0.18, "PBEsol on the mesh": 0.17}, "principal_values_in_HSE06_MHz": [14.7, 14.0, 13.9], "axis_of_b_in_HSE06": "0.55 -0.41 0.73"}, {"nucleus": "¹³C", "count": 2, "place_Å": "-4.68 0.82 -0.45", "from_the_nearest_atom_with_the_most_spin_Å": 2.78, "neighbours": "4 Si at 1.87 to 1.90 Å", "spin_on_each_atom": {"HSE06": 0.051, "DD-PBE0": 0.051, "r²SCAN": 0.052, "PBEsol": 0.053, "PBEsol on the mesh": 0.052}, "spin_in_its_sphere_in_HSE06": {"s": 0.004, "p": 0.029}, "isotropic_a_MHz": {"HSE06": 9.21, "DD-PBE0": 8.12, "r²SCAN": 10.3, "PBEsol": 6.49, "PBEsol on the mesh": 6.78}, "core's_part_of_a_in_HSE06_MHz": -2.92, "axial_b_MHz": {"HSE06": 2.88, "DD-PBE0": 2.87, "r²SCAN": 2.95, "PBEsol": 2.81, "PBEsol on the mesh": 2.76}, "principal_values_in_HSE06_MHz": [15.0, 6.39, 6.28], "axis_of_b_in_HSE06": "0.99 -0.15 0.04"}, {"nucleus": "²⁹Si", "count": 2, "place_Å": "-3.16 -0.09 0.19", "from_the_nearest_atom_with_the_most_spin_Å": 1.85, "neighbours": "4 C at 1.85 to 1.88 Å", "spin_on_each_atom": {"HSE06": 0.001, "DD-PBE0": 0.002, "r²SCAN": -0.002, "PBEsol": 0.005, "PBEsol on the mesh": 0.005}, "spin_in_its_sphere_in_HSE06": {"s": -0.003, "p": -0.009, "d": 0.009}, "isotropic_a_MHz": {"HSE06": 13.9, "DD-PBE0": 11.9, "r²SCAN": 12.7, "PBEsol": 8.39, "PBEsol on the mesh": 8.63}, "axial_b_MHz": {"HSE06": -0.17, "DD-PBE0": -0.11, "r²SCAN": -0.19, "PBEsol": 0.04, "PBEsol on the mesh": 0.05}, "principal_values_in_HSE06_MHz": [14.1, 14.0, 13.5], "axis_of_b_in_HSE06": "-0.09 0.55 0.83"}, {"nucleus": "²⁹Si", "count": 2, "place_Å": "-6.19 -0.07 0.18", "from_the_nearest_atom_with_the_most_spin_Å": 4.49, "neighbours": "4 C at 1.87 to 1.89 Å", "spin_on_each_atom": {"HSE06": 0.009, "DD-PBE0": 0.009, "r²SCAN": 0.009, "PBEsol": 0.009, "PBEsol on the mesh": 0.01}, "spin_in_its_sphere_in_HSE06": {"s": 0.001, "p": 0.005, "d": 0.001}, "isotropic_a_MHz": {"HSE06": -4.55, "DD-PBE0": -4.45, "r²SCAN": -5.11, "PBEsol": -4.5, "PBEsol on the mesh": -4.24}, "axial_b_MHz": {"HSE06": -1.05, "DD-PBE0": -1.02, "r²SCAN": -1.05, "PBEsol": -0.97, "PBEsol on the mesh": -1.01}, "principal_values_in_HSE06_MHz": [-6.64, -3.55, -3.45], "axis_of_b_in_HSE06": "0.80 0.48 -0.37"}], "zero_field_splitting": {"about": "It's for H = D(Sz² − S(S+1)/3) + E(Sx² − Sy²), and has only the electrons' magnetic dipole interaction, in one spin-polarised determinant. That leaves out spin–orbit coupling, which matters beside heavier atoms, or where two spins share one atom or a diatomic. It isn't corrected for spin contamination, which can change it by tens of per cent. A D or an E under about 150 MHz can be wholly the supercell's, and where E is near D/3, D's sign means little. Unless symmetry makes it zero, a small E beside a large D is rough, and is given only as a bound. It missed its check against 8 measured centres in diamond, SiC and h-BN: HSE06's median error in D's size was 42%, with 6 too large, and PBEsol's was 23%.", "D_MHz": {"HSE06": -1907, "DD-PBE0": -1588, "r²SCAN": -1884, "PBEsol": 1261}, "axis_in_HSE06": "1.00 0.00 0.00"}, "agreement_between_methods": {"about": "Each is against HSE06. The overlap is 1 − Σ|s − s′|/Σ(|s| + |s′|) over all atoms, and is 1 where their spins are the same. The counts and the mean are over the shells above that have a principal value of 5 MHz or more in HSE06, and the mean is of the changes' sizes, in the principal value whose axis lies nearest to that of HSE06's largest.", "DD-PBE0": {"overlap_of_the_atoms'_spins": 0.95, "shells_with_the_same_sign_of_a": "8 of 8", "same_strongest_shell": true, "mean_change_in_the_largest_principal_value_percent": 14}, "r²SCAN": {"overlap_of_the_atoms'_spins": 0.96, "shells_with_the_same_sign_of_a": "8 of 8", "same_strongest_shell": true, "mean_change_in_the_largest_principal_value_percent": 13}, "PBEsol": {"overlap_of_the_atoms'_spins": 0.86, "shells_with_the_same_sign_of_a": "7 of 8", "same_strongest_shell": true, "mean_change_in_the_largest_principal_value_percent": 30}}, "host_crystal": {"space_group": "P6_3mc", "primitive_cell_Å": ["3.0779 0.0000 0.0000", "-1.5390 2.6655 0.0000", "0.0000 0.0000 10.0772"], "supercell_matrix": [[0, 4, 0], [2, -1, -1], [-5, -2, 0]], "nearest_image_Å": 12.3}, "run_times": ["a rough start in PBEsol or PBEsol+U, an HSE06 relaxation, and the couplings in HSE06 and then in the three other methods, and in PBEsol on a mesh, in VASP (160 atoms): 3,889 s on 16 vCPUs (AMD EPYC).", "a rough start in PBEsol or PBEsol+U and an HSE06 relaxation of the other state, in VASP (160 atoms): 1,741 s on 16 vCPUs (AMD EPYC)."]}